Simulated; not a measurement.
{"formula": "RaAgAmSe3", "space_group": "Cmcm", "property": "relaxed structure and formation energy", "method": {"name": "r²SCAN+rVV10", "program": "dft", "known_error": "On compounds of Pa to Cm in our tests, with or without rVV10, it missed over 50 measured formation enthalpies by 0.07 to 0.08 eV per atom and 147 volumes by 2.2% on average."}, "notes": ["DFT took every step of the relaxation. No distortion of lower symmetry was looked for, except any that an order of spins or orbitals brings, so the crystal may be unstable against one.", "The values with spin–orbit coupling rest on a further run, with no atom moved and the spins started along c. All the others leave it out. With Pa to Cm we haven't tested the coupling's effect on the formation energy against measurement, and it can differ much between functionals and between programs.", "The hull is built from a list of measured and predicted phases of these elements, in the same method. Most of those were relaxed by a learned potential and then loosely by DFT, which in a few left the potential's cell as it was.", "In our tests the cohesive energies of 22 transition metals missed by 0.4 eV per atom on average, and a compound carries its elements' errors in proportion.", "In our tests the cohesive energies of Th to Cm missed by up to 1 eV per atom.", "The density takes Am's mass number as 243.", "The states at the Fermi level are averaged over about 0.1 eV.", "A label such as Se1 counts that element's sites, in the structure's order.", "Our list of phases has no other structure of this formula, so none was compared.", "Nearly all the compounds of Am and Ra from which the hull is built are copies of like elements' compounds, so a missing competing phase is likelier than usual.", "A partly filled 5f shell has several states in r²SCAN, and a calculation can end in one that is up to 0.1 eV per atom above the lowest, with another gap and another ranking of the magnetic orders. In our tests against measurement, r²SCAN bound trivalent americium too weakly, by about 0.8 eV for each Am atom, and tetravalent by 0.4. So it can make americium divalent where it really isn't.", "The moments on americium are the spins alone, without the orbital moment. In trivalent americium, the usual kind, the orbital moment cancels the spin, so americium may really have no moment.", "Radium and americium have no stable isotopes, so this crystal is radioactive.", "r²SCAN puts the filled 5f levels of americium too high and the empty ones too low, which can close a gap, and then makes its magnetic order unreliable.", "r²SCAN+rVV10 can give a metal moments that are too large, or that the real one lacks, and can choose the wrong order."], "structure": {"cell": {"a": 4.36, "b": 14.369, "c": 10.829}, "sites": [["Ag", "4c", 0, 0.4683, 0.25], ["Ra", "4c", 0, 0.7489, 0.25], ["Am", "4a", 0, 0, 0], ["Se", "4c", 0, 0.0751, 0.25], ["Se", "8f", 0, 0.3647, 0.0498]], "relaxed_in": "r²SCAN+rVV10", "before_relaxation": {"source": "a guess, made by putting other elements into another crystal's structure, with its cell estimated from like compounds, by learned potentials and a fit to DFT's volumes", "space_group": "Cmcm", "cell": {"a": 4.418, "b": 14.55, "c": 11.02}, "sites": [["Ag", "4c", 0, 0.4726, 0.25], ["Ra", "4c", 0, 0.7502, 0.25], ["Am", "4a", 0, 0, 0], ["Se", "4c", 0, 0.0815, 0.25], ["Se", "8f", 0, 0.3624, 0.0569]]}}, "values": {"formation_energy_eV_per_atom": -1.618, "energy_above_hull_meV_per_atom": 0, "cohesive_energy_eV_per_atom": 4.21, "band_gap_eV": 0.0, "states_at_fermi_level_per_eV_per_atom": 0.53, "unenhanced_sommerfeld_coefficient_mJ_per_K2_per_mol_of_atoms": 1.25, "density_g_per_cm3": 7.97, "volume_Å3_per_atom": 28.27, "magnetic_order": "ferromagnetic", "kind_of_order_is_decided_in_this_method": true, "net_moment_μB_per_formula_unit": 6.0, "formation_energy_with_spin_orbit_eV_per_atom": -1.634, "band_gap_with_spin_orbit_eV": 0.0, "states_at_fermi_level_with_spin_orbit_per_eV_per_atom": 0.58, "dimensions_of_bonding": 3, "is_polar": false, "nearest_neighbours_Å": {"Ag–Se": 2.63, "Am–Se": 2.91, "Ra–Se": 3.31}, "neighbours": {"Ag": "4 Se (2 at 2.63 and 2 at 2.67 Å) [AgSe₄ tetrahedron]", "Ra": "8 Se (2 at 3.31, 4 at 3.50 and 2 at 3.63 Å)", "Am": "6 Se (2 at 2.91 and 4 at 2.97 Å) [AmSe₆ octahedron, angles 86 to 94°]", "Se1": "2 Ag at 2.67 Å, 2 Am at 2.91 Å and 2 Ra at 3.31 Å", "Se2": "1 Ag at 2.63 Å, 2 Am at 2.97 Å and 3 Ra (2 at 3.50 and 1 at 3.63 Å)"}, "shortest_distances_of_other_pairs_Å": {"Ag–Am": 3.51, "Ag–Ra": 3.83}, "lowest_mixture_of_other_formulas": [{"formula": "RaAg2Se2", "space_group": "Pnma", "share_of_atoms": 0.417, "formation_energy_eV_per_atom": -1.012, "structure_is_by_analogy": true}, {"formula": "Am3Se4", "space_group": "I-43d", "share_of_atoms": 0.389, "formation_energy_eV_per_atom": -2.002, "structure_is_by_analogy": true}, {"formula": "RaSe", "space_group": "Fm-3m", "share_of_atoms": 0.139, "formation_energy_eV_per_atom": -2.251, "structure_is_by_analogy": true}, {"formula": "RaSe3", "space_group": "P-42_1m", "share_of_atoms": 0.056, "formation_energy_eV_per_atom": -1.217, "structure_is_by_analogy": true}], "energy_above_that_mixture_meV_per_atom": -37}, "notes_on_the_results": {"notes": ["Through its 4 Se, Ag shares edges with 3 Ra and 4 Am, and corners with 2 Ag (Ag–Se–Ag 110°) and 4 Ra. Through its 8 Se, Ra shares faces with 2 Ra, edges with 3 Ag, 4 Ra and 6 Am, and corners with 4 Ag and 4 Am. Through its 6 Se, Am shares edges with 4 Ag, 6 Ra and 2 Am, and corners with 4 Ra and 2 Am (Am–Se–Am 137°).", "The formation energy is relative to fcc Ag, bcc Ra, double hcp Am (antiferromagnetic in r²SCAN+rVV10, unlike the real metal) and trigonal Se.", "The relaxed crystal is itself among the listed phases, one built by analogy with a form of BaYAgSe₃."]}, "run_times": {"relaxation_and_ground_state": ["r²SCAN+rVV10 single point (12 atoms, 24 k-points, spin-polarised): 2.6 min on 4 vCPUs (Intel Xeon).", "r²SCAN+rVV10 single point, 16 runs (spin-polarised): from 32 s (12 atoms, 180 k-points, light settings) to 7.7 min (48 atoms, 48 k-points, light settings) on 16 vCPUs, summing to 45 min.", "r²SCAN+rVV10 relaxation (12 atoms, 120 k-points, spin-polarised, 7 steps): 5.3 min on 16 vCPUs (Intel Xeon).", "r²SCAN+rVV10 single point with band energies, 2 runs (12 atoms, 288 k-points, spin-polarised): 2.8 min (bands at 16 k-points) and 4.1 min (bands at 140 k-points) on 16 vCPUs (Intel Xeon).", "r²SCAN+rVV10 single point with density of states (12 atoms, 81 k-points, 648-point k-mesh for the density of states, spin-polarised): 1.8 min on 16 vCPUs (Intel Xeon).", "r²SCAN+rVV10+SOC single point with density of states (12 atoms, 81 k-points, 648-point k-mesh for the density of states): 5.9 min on 16 vCPUs (AMD EPYC).", "Together these used 18 vCPU-hours."]}}